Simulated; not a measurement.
{"formula": "SrAuScTe3", "space_group": "P2_1/m", "property": "Seebeck coefficient against doping and temperature", "of": {"carriers": "electrons"}, "method": {"name": "Boltzmann equation at a constant relaxation time, on HSE06's bands with spin–orbit coupling, as our own script fitted them to its levels and r²SCAN's", "program": "The DFT code and BoltzTraP2 26.3.1", "known_error": "In our tests on 16 doped crystals with gaps under 1 eV in r²SCAN, it missed 66 measured coefficients by 20 μV/K in the median, and nine in ten by under 70. Our checks add no k-points between the lines that a note describes, so a value can occasionally be off by several times what they show, above all where many bands cross near an edge, as in a supercell."}, "notes": ["Each mass is that of one parabolic band with as many electrons and the same conductivity or Seebeck coefficient. Those are of the electrons alone, and count the undoped crystal's own among them.", "The values without an axis are for grains of all orientations side by side. In so low a symmetry the axes are the conductivity's principal ones, which are found anew at each doping and temperature.", "While one sign of carrier conducts, the coefficient depends on how the relaxation time changes with energy, and not on its length. The second set of values has scattering in proportion to the density of states, which in doped crystals missed measurements by more, nearly always falling short, and sometimes had the wrong sign.", "The highest power factor is sought among the dopings of 10¹⁷ to 10²¹ per cm³ that give the coefficient the carriers' own sign, and leave the Fermi level within 0.5 eV of the gap.", "Doping only moves the Fermi level in the static crystal's bands, which is crude at 10²¹ per cm³. Phonon drag and polarons are left out, and whether the crystal can be so doped or so heated isn't calculated.", "The remaining notes are on the crystal's structure and ground state.", "Without spin–orbit coupling, a narrow gap in r²SCAN+rVV10 of a compound of Sb, Te, Hg or Tl can be too wide as well as too narrow.", "With spin–orbit coupling a gap in r²SCAN+rVV10 is usually too narrow, so it needn't be nearer the real one than the gap without."], "caution": "Some of these results are doubtful; see the notes after them.", "structure": {"cell": {"a": 8.304, "b": 4.259, "c": 10.095, "beta": 104.6}, "sites": [["Sr", "2e", 0.2146, 0.25, 0.2783], ["Au", "2e", 0.0831, 0.25, 0.591], ["Sc", "2e", 0.6816, 0.25, 0.1667], ["Te", "2e", 0.0863, 0.25, 0.8639], ["Te", "2e", 0.5697, 0.25, 0.8614], ["Te", "2e", 0.7131, 0.25, 0.4595]], "relaxed_in": "r²SCAN+rVV10", "starting_structure": "a calculated one from the Alexandria database"}, "values": {"net_doping_per_cm3": [1e+18, 1e+19, 1e+20, 1e+21], "seebeck_coefficient_microvolt_per_K": {"300 K": [-405, -215, -71, null], "600 K": [-485, -303, -130, null], "900 K": [-165, -343, -175, null]}, "seebeck_coefficient_with_scattering_by_density_of_states_microvolt_per_K": {"300 K": [-357, -170, -40, null], "600 K": [-427, -249, -82, null], "900 K": [-95, -281, -118, null]}, "seebeck_coefficient_by_axis_microvolt_per_K": {"best conducting": {"300 K": [-404, -214, -70, null], "600 K": [-492, -301, -127, null], "900 K": [-10, -349, -170, null]}, "second": {"300 K": [-407, -217, -75, null], "600 K": [-478, -308, -136, null], "900 K": [-369, -337, -182, null]}, "third": {"300 K": [-403, -212, -64, null], "600 K": [-472, -296, -123, null], "900 K": [-64, -329, -171, null]}}, "conductivity_over_relaxation_time_1e18_per_ohm_m_s": {"300 K": [0.068, 0.67, 6.2, null], "600 K": [0.065, 0.64, 5.9, null], "900 K": [0.15, 0.61, 5.6, null]}, "conductivity_over_relaxation_time_by_axis_1e18_per_ohm_m_s": {"best conducting": {"300 K": [0.11, 1.1, 10, null], "600 K": [0.11, 1.0, 9.6, null], "900 K": [0.22, 0.97, 8.9, null]}, "second": {"300 K": [0.072, 0.72, 6.9, null], "600 K": [0.071, 0.69, 6.7, null], "900 K": [0.19, 0.69, 6.4, null]}, "third": {"300 K": [0.02, 0.19, 1.7, null], "600 K": [0.018, 0.17, 1.6, null], "900 K": [0.048, 0.16, 1.5, null]}}, "undoped_seebeck_coefficient_microvolt_per_K": {"300 K": 186, "600 K": 58, "900 K": 13}, "undoped_seebeck_coefficient_with_scattering_by_density_of_states_microvolt_per_K": {"300 K": 406, "600 K": 146, "900 K": 58}, "undoped_seebeck_coefficient_by_axis_microvolt_per_K": {"best conducting": {"300 K": 552, "600 K": 272, "900 K": 170}, "second": {"300 K": -510, "600 K": -332, "900 K": -263}, "third": {"300 K": 286, "600 K": 142, "900 K": 89}}, "undoped_conductivity_over_relaxation_time_1e18_per_ohm_m_s": {"300 K": 1.8e-05, "600 K": 0.013, "900 K": 0.14}, "undoped_conductivity_over_relaxation_time_by_axis_1e18_per_ohm_m_s": {"best conducting": {"300 K": 3e-05, "600 K": 0.021, "900 K": 0.24}, "second": {"300 K": 1.7e-05, "600 K": 0.012, "900 K": 0.15}, "third": {"300 K": 6.2e-06, "600 K": 0.0043, "900 K": 0.049}}, "undoped_carriers_of_each_sign_per_cm3": {"300 K": 110000000000000.0, "600 K": 8.8e+16, "900 K": 1.2e+18}, "fermi_level_above_the_conduction_band_bottom_eV": {"300 K": [-0.06, 0.01, 0.14, null], "600 K": [-0.17, -0.05, 0.12, null], "900 K": [-0.26, -0.12, 0.09, null]}, "conductivity_mass_in_electron_masses": {"300 K": [0.41, 0.42, 0.45, null], "600 K": [0.44, 0.44, 0.47, null], "900 K": [0.47, 0.48, 0.5, null]}, "seebeck_mass_in_electron_masses": {"300 K": [0.5, 0.51, 0.53, null], "600 K": [0.52, 0.52, 0.54, null], "900 K": [0.54, 0.54, 0.55, null]}, "highest_power_factor_over_relaxation_time_1e10_W_per_m_K2_s": {"300 K": 3.7, "600 K": 10, "900 K": 18}, "doping_at_that_power_factor_per_cm3": {"300 K": 3e+19, "600 K": 9e+19, "900 K": 2e+20}, "seebeck_coefficient_at_that_power_factor_microvolt_per_K": {"300 K": -133, "600 K": -137, "900 K": -141}, "gap_of_these_bands_eV": 0.57}, "ground_state": {"method": "r²SCAN+rVV10", "program": "dft", "energy_above_hull_meV_per_atom": 26, "magnetic_order": "none"}, "notes_on_the_results": {"notes": ["The bands are r²SCAN's, corrected by a fit to HSE06's own levels at 36 k-points. Near the edges the fit misses a point that is left out of it by about 4 meV, on average.", "The bands have a gap of 0.57 eV, against a gap of 0.23 eV in r²SCAN with spin–orbit coupling. HSE06 was made self-consistent on a thin k-mesh, which can widen a narrow gap by about 0.05 eV.", "Within 0.3 eV of their bottom, the conduction bands have minima at the zone-boundary point k = (0, 0, 0.5) (one valley) and at Γ (one valley, 0.24 eV higher). Here k is in the reciprocal axes of the conventional cell. Valleys with a barrier of under 15 meV between them count as one. Where two bands cross, the interpolation can make the crossing look like a valley.", "The sums count the calculated bands' states within 1.2 eV of the band edges, with BoltzTraP2's limit on the Fermi function's argument (fd._FD_XMAX) set to 60. For the second set, our script finds the mean squared velocity at each energy in bins of 0.005 meV, on up to eight randomly shifted k-meshes.", "BoltzTraP2 interpolated the bands from 422 k-points that symmetry leaves distinct, and misses further points near the edges by about 1 meV. The crystal's lattice planes lie up to 9.8 Å apart, so each k-point near a band edge was put on a line of 12 across the zone, at right angles to those planes. As a check, the sums were repeated with lines of half as many, and with a Fourier series that is smoother from one line to the next, each time with other random shifts. That changes the given tables of Seebeck coefficients and conductivities by 2% or less, with a coefficient's size taken as at least 86 μV/K and at most 500.", "The undoped crystal's own electrons and holes change the coefficient by 10 μV/K or more up to 10¹⁸ per cm³ at 600 K and up to 10¹⁹ at 900 K, and the second set's often at heavier doping and lower temperature too. Those values hang on the gap, and on giving electrons and holes the same relaxation time.", "The undoped values hang on the gap, and the coefficient above all on the assumption that electrons and holes have the same relaxation time. At 300 and 600 K they hold only for a perfect crystal, since a real one's defects can outnumber so few carriers.", "A null Seebeck coefficient at one doping is where the Fermi level would lie over 0.5 eV beyond the gap, which wasn't calculated."]}, "run_times": {"this_property": ["r²SCAN single point, 2 runs (12 atoms): 17 s (30 k-points) and 35 s (120 k-points) on 4 vCPUs (AMD EPYC).", "r²SCAN single point with band energies (12 atoms, 60 k-points, bands at 120 k-points): 22 s on 16 vCPUs (AMD EPYC).", "r²SCAN single point with band energies, 2 runs (12 atoms, 60 k-points): 21 s (bands at 10 k-points) and 27 s (bands at 21 k-points) on 4 vCPUs (AMD EPYC).", "r²SCAN+SOC single point with band energies, 9 runs (12 atoms, 60 k-points): from 16 s (bands at 5 k-points) to 1.7 min (bands at 45 k-points) on 16 vCPUs, summing to 6.8 min.", "Gaussian-process model of a hybrid's correction to the bands, 3 runs: 1 s each on 4 vCPUs (AMD EPYC), summing to 3 s.", "HSE06+SOC single point with band energies, 3 runs (12 atoms, 12 k-points, light settings): from 1.7 min (bands at 9 k-points) to 2.3 min (bands at 12 k-points) on 32 vCPUs (Intel Xeon), summing to 5.8 min.", "r²SCAN+SOC single point with band energies, 3 runs (12 atoms, 60 k-points): from 2.5 min (bands at 71 k-points) to 2.8 min (bands at 70 k-points) on 16 vCPUs (Intel Xeon), summing to 8.0 min.", "BoltzTraP2, band interpolation and Boltzmann transport, 3 runs (12 atoms, 8 bands): from 12 s to 19 s (both of those: 422 irreducible k-points) on 4 vCPUs (AMD EPYC), summing to 49 s.", "BoltzTraP2, band interpolation and search for valleys (12 atoms, 8 bands, 217 irreducible k-points): 8 s on 4 vCPUs (AMD EPYC).", "Together these used 7.3 vCPU-hours."]}}